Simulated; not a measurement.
{"property": "migration barrier of a dopant or an impurity", "host": "WS2", "host_structure": "bulk 2H", "guest": "Ni", "defect": "interstitial Ni", "charge": 0, "unpaired_electrons": 0, "choice_of_charge": "A rough first look in r²SCAN tried the charges +2, +1 and 0. This one was taken as the lowest of those over part of the gap. It needn't be the stable one at a given Fermi level.", "definition": "The highest point of the lowest path that was found on which the guest can travel without end in at least one direction, counted from the defect's lowest form (a form is a relaxed local minimum), at a fixed charge and spin. As for diffusion in equilibrium, the path needn't pass through that form, though a guest that starts there has to get out of it first. The guest may take a host atom's site while that atom stays beside it (within 3.3 Å for the lowest form, unless the path has a lower one, and about 4.7 Å on the way, or 0.3 Å more in the larger cell). It leaves out the energy to form the defect, and any trapping at others.", "method": "Plane-wave PAW DFT in our DFT code, on the host's measured lattice (Schutte et al., 1987, doi:10.1016/0022-4596(87)90057-0), with the supercell fixed and all atoms free, but for one far atom in each layer, whose two coordinates along the layer were fixed to keep the layers in register. Forms were relaxed from many starts and joined by climbing-image elastic bands, in r²SCAN at 420 eV, in 72 sites with one mean-value k-point. The search then went on from its low forms and hops in 192 sites with one mean-value k-point. In all it took 61 relaxations and 32 bands in r²SCAN. r²SCAN's barrier is from single points on the deciding structures, at 520 eV with 2×2×2 k-points. HSE06's adds to each of those the change from r²SCAN to HSE06 in the 72-site cell, where both relaxed the forms and the bands. HSE06 had no search of its own. The barrier has no spin polarisation. Single points at 420 eV, with the searches' k-points, then tested the lowest form and the highest saddle against r²SCAN's triplet and, if that lay under 2.5 eV above, against a start with opposite spins. Warnings about magnetism can come from those. There is no zero-point, thermal, spin–orbit or added dispersion term.", "known_errors": "Against measured barriers of interstitials, r²SCAN missed 13 in covalent semiconductors, mostly silicon, by 0.11 eV on average (at worst 0.75 too low); 5 of H, Li and He in TiO₂, SnO₂ and In₂O₃ by 0.42 eV on average (at worst 1.15 too low); and 10 loosely measured ones, most in nitrides, by 0.43 eV on average (at worst 1.15 too low). HSE06 did about as well. None was of a halogen or in HfO₂, ZrO₂ or Al₂O₃, and a measured barrier can include trapping or be along a harder direction. The search can miss a lower form or path. A second one, with other random starts and twice the effort, moved 3 of 97 barriers by over 0.1 eV. VASP, on the same structures, came within 0.02 eV of 18 r²SCAN barriers of closed-shell defects in hosts with a gap, on average, and 0.11 at worst.", "migration_barrier_eV": {"r2SCAN": 1.22, "HSE06": 1.24}, "r2SCAN_barrier_is_for_travel": "within the (0 0 1) plane", "directions": {"about": "These are r²SCAN's as relaxed, and those by extent count from form A. Directions and planes are in the conventional cell, and stand for their equivalents, which together may span more dimensions than one path does. All but the lowest had a lighter search, and so are upper bounds.", "r2SCAN_barriers_by_extent_of_travel_eV": {"within the (0 0 1) plane": 1.21}}, "path": {"about": "Structures and energies here are r²SCAN's as relaxed, before the final single points, and energies count from form A. A letter stands for all of a form's copies by symmetry, and a hop may be taken either way. Up to five of the lowest forms are listed, with those on the path. Other atoms than those named may lie well off their sites.", "forms": {"A": {"r2SCAN_energy_eV": 0.0, "is": "Ni between the sites. Nearest to the guest are 4 S at 2.09 to 2.14 Å and 1 W at 2.57 Å."}, "B": {"r2SCAN_energy_eV": 1.18, "is": "Ni between the sites. Nearest to the guest are 6 S at 2.33 to 2.37 Å."}, "C": {"r2SCAN_energy_eV": 7.23, "is": "Ni between the sites. Nearest to the guest are 1 W at 2.00 Å, 2 S at 2.01 Å and 2 W at 2.30 to 2.33 Å."}}, "hops": [{"hop": 1, "between": ["A", "B"], "largest_moves": "Ni by 1.9 Å", "r2SCAN_energies_along_it_eV": [0.0, 0.33, 1.0, 1.21, 1.18], "is_the_highest": true}], "a_sequence_of_hops_that_repeats": [1, 1], "at_the_highest_saddle": "Nearest to the guest are 3 S at 2.14 to 2.15 Å."}, "r2SCAN_as_relaxed_by_sites_in_the_supercell_eV": {"72": 1.23, "192": 1.21, "72, for the larger cell's form and saddle": 1.22}, "structures": {"about": "The cells are the host's measured ones. The atoms are those within 4.5 Å of the guest, in Å from it, as r²SCAN relaxed them. The saddle needn't lie beside the lowest form.", "space_group": "P6_3/mmc (194)", "conventional_cell_ang": [[3.153, 0.0, 0.0], [-1.577, 2.731, 0.0], [0.0, 0.0, 12.323]], "supercell_ang": [[12.612, 0.0, 0.0], [-6.306, 10.922, 0.0], [0.0, 0.0, 24.646]], "lowest_form": ["Ni 0.00 0.00 0.00", "S 0.00 0.00 2.09", "S -1.64 -0.95 -0.99", "S 0.00 1.90 -0.99", "S 1.65 -0.95 -0.99", "W 0.00 0.00 -2.57", "S -3.15 0.00 2.05", "S -1.58 -2.73 2.05", "S -1.57 2.73 2.05", "S 1.57 2.73 2.05", "S 1.58 -2.73 2.05", "S 3.15 0.00 2.05", "S -3.15 1.82 -1.02", "S 0.00 -3.64 -1.02", "S 3.16 1.82 -1.02", "W -1.59 -0.92 3.63", "W 0.00 1.84 3.63", "W 1.59 -0.92 3.63", "W -1.59 2.73 -2.59", "W -3.16 0.01 -2.59", "W -1.57 -2.74 -2.59", "W 1.57 -2.74 -2.59", "W 1.59 2.73 -2.59", "W 3.16 0.01 -2.59"], "highest_saddle": ["Ni 0.00 0.00 0.00", "S 0.01 -1.30 -1.70", "S -1.61 -0.38 1.38", "S 1.61 -0.38 1.38", "S -1.55 1.40 -1.68", "S 1.56 1.40 -1.68", "S 0.00 2.31 1.39", "W 0.00 -1.31 2.94", "S 0.00 -3.13 1.38", "W -1.58 1.42 2.96", "W 1.59 1.42 2.96", "W -1.58 -0.41 -3.27", "W 1.59 -0.41 -3.27", "S -3.14 -1.31 -1.68", "S 3.15 -1.31 -1.68", "W 0.00 2.32 -3.26", "S -3.15 2.33 1.39", "S 3.16 2.33 1.39", "S 0.01 4.14 -1.68"]}, "warnings_in_any_run_including_those_set_aside": {"cutoff_below_recommended": "The cutoff of 420 eV is below the recommended 500 eV.", "lost_moment": "An atom or the cell lost its initial magnetic moment.", "changed_spin": "The magnetic moment of an atom or the cell changed by 0.2 Bohr magnetons between two SCF runs.", "changed_orbitals": "An atom's p, d or f electrons moved to other orbitals or atoms between two SCF runs.", "neb_end_point": "The first end point has a residual force of 0.0709 eV/Å, so the barrier from this end point is underestimated."}, "run_times": ["a first look at one charge, with several r²SCAN relaxations side by side, in our DFT code (73 atoms): 788 s on 16 vCPUs (AMD EPYC).", "a stretch of the search, which is many r²SCAN relaxations and elastic bands, in our DFT code, 2 runs (73 to 193 atoms): 2,669 to 3,731 s each on 16 vCPUs (AMD EPYC).", "r²SCAN single point, in our DFT code, 2 runs (73 atoms): 20 to 21 s each on 16 vCPUs (AMD EPYC).", "r²SCAN single point, at the higher cutoff and on the finer mesh, in our DFT code, 2 runs (193 atoms): 245 to 258 s each on 16 vCPUs (AMD EPYC).", "relaxations in r²SCAN and then in HSE06, in our DFT code (73 atoms): 84 s on 16 vCPUs (AMD EPYC).", "elastic bands in r²SCAN and then in HSE06, with their ends' relaxations, in our DFT code (73 atoms): 597 s on 16 vCPUs (AMD EPYC).", "HSE06 single point, in our DFT code (73 atoms): 68 s on 16 vCPUs (AMD EPYC).", "r²SCAN single points that test a closed shell against spin-polarised states, in our DFT code (193 atoms): 479 s on 16 vCPUs (AMD EPYC).", "r²SCAN and HSE06 single points that test a closed shell against spin-polarised states, in our DFT code, 2 runs (73 atoms): 400 to 417 s each on 16 vCPUs (AMD EPYC)."]}